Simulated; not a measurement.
{"formula": "CuP2", "space_group": "P2_1/c", "property": "dielectric response", "method": {"name": "r²SCAN perturbation theory, at 0 K", "program": "dft", "known_error": "In our tests against measurements, in r²SCAN, electronic permittivities over 5, in transition metals' compounds, were typically 16% too high (12 crystals), and static ones under 20 in those compounds were 13% off (10, mostly measured at room temperature)."}, "notes": ["In our tests on crystals that have gaps under 1.5 eV and no Pb or Bi, the electronic permittivity was up to 40% off.", "Our six compounds of Cu had electronic permittivities 15 to 38% too high.", "The indices and the reflectance, at normal incidence, hold well below the gap and above the vibrations, and the polarisability is by Clausius and Mossotti's relation. A single permittivity is a mean over directions, and the single index and the reflectance follow from the mean electronic permittivity. The principal indices are listed lowest first, and the birefringence is their spread.", "Tensors have x along a and y in the plane of a and b, and a Born tensor is that of the atom at its site's listed position, with a row for each direction of the field. An element's sites are numbered in the structure's order.", "The listed frequencies are harmonic, at Γ and transverse, with each degenerate set given once. Stability away from Γ wasn't calculated."], "structure": {"cell": {"a": 5.769, "b": 4.792, "c": 7.507, "beta": 112.52}, "sites": [["Cu", "4e", 0.1459, 0.0399, 0.42], ["P", "4e", 0.2448, 0.7202, 0.6996], ["P", "4e", 0.4072, 0.1164, 0.0807]], "relaxed_in": "r²SCAN", "starting_structure": "a measured one from the Crystallography Open Database"}, "values": {"static_permittivity": 14.9, "electronic_permittivity": 14.5, "ionic_permittivity": 0.39, "refractive_index": 3.81, "principal_refractive_indices": [3.727, 3.82, 3.884], "birefringence": 0.157, "reflectance_below_the_gap": 0.341, "electronic_polarisability_Å3_per_formula_unit": 9.36, "static_permittivity_tensor": [[14.4, 0, 0.3], [0, 15.7, 0], [0.3, 0, 14.6]], "electronic_permittivity_tensor": [[14.3, 0, 0.4], [0, 15.1, 0], [0.4, 0, 14.2]], "born_charges_e": [{"site": "Cu", "mean": 0.08, "tensor": [[0.03, -0.07, -0.02], [-0.32, 0.09, -0.28], [-0.11, -0.24, 0.13]]}, {"site": "P1", "mean": -0.53, "tensor": [[-0.26, -0.1, 0.25], [-0.26, -0.85, -0.13], [0.41, -0.04, -0.5]]}, {"site": "P2", "mean": 0.45, "tensor": [[0.23, 0.36, -0.23], [0.33, 0.76, -0.28], [-0.3, -0.23, 0.37]]}], "infrared_active_frequencies_cm-1": [88, 94, 120, 167, 175, 195, 231, 276, 282, 305, 310, 412, 428, 444, 469], "permittivity_that_each_adds": [0.08, 0.05, 0.04, 0.0, 0.01, 0.0, 0.0, 0.02, 0.04, 0.03, 0.01, 0.01, 0.04, 0.05, 0.0], "other_optical_frequencies_cm-1": [91, 92, 128, 133, 174, 186, 192, 235, 280, 286, 295, 303, 419, 434, 451, 472, 474, 491], "highest_polar_longitudinal_frequency_cm-1": 469}, "measured": ["The measured electronic permittivity is 10.5 ± 1, at room temperature, by spectroscopic ellipsometry, on a polycrystalline film (Crovetto et al., Journal of the American Chemical Society, 2022).", "Measured on CuP2 (monoclinic, P21/c): electronic permittivity 10.5 (film, 300 K, spectroscopic ellipsometry).", "Measured on CuP2 (monoclinic, P21/c): highest zone-centre phonon 496 cm⁻¹ (film, 300 K, Raman)."], "ground_state": {"method": "r²SCAN", "program": "dft", "energy_above_hull_meV_per_atom": 0, "magnetic_order": "none"}, "notes_on_the_results": {"notes": ["Of the 0.39 that the ions add to the mean permittivity, 0.08 comes from the vibration at 88 cm⁻¹ (kinetic energy 83% Cu and 17% P), 0.05 from that at 94 cm⁻¹ (91% Cu) and 0.05 from that at 444 cm⁻¹ (100% P). The polar vibrations' mean frequency, weighted by what each adds and taken over inverse squares, is 138 cm⁻¹.", "The lowest optical vibration's kinetic energy is 83% Cu and 17% P, and the highest one's 99% P.", "The structure's symmetry forbids piezoelectricity.", "The remaining notes are on the crystal's structure and ground state.", "At its size, the gap in r²SCAN is typically 20 to 40% too narrow, by our tests, and can be under half the real one."]}, "run_times": {"this_property": ["r²SCAN DFPT Γ-point phonons, permittivity and Born charges with their ground state (12 atoms, 120 k-points, 240-point k-mesh for the field's response in a reduced basis): 5.0 min on 16 vCPUs (AMD EPYC)."]}}